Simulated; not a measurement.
{"formula": "Ba2Cu5F14", "space_group": "C2/c", "property": "a calculation that gave no result", "of": {"calculation": "magnetocrystalline anisotropy", "settings": {"functional": "r2SCAN", "self-consistent": false}}, "method": {"name": "magnetocrystalline anisotropy, for the crystal as relaxed in r²SCAN+U (U = 3 eV on Cu)", "program": "dft"}, "notes": ["The remaining notes are on the crystal's structure and ground state.", "In our tests on five chlorides and bromides, the gap in r²SCAN with a U was up to 1.5 eV too narrow. We have tested no fluoride, whose gap may be several eV too narrow.", "r²SCAN+U can choose the wrong magnetic order, or give one to a crystal that really has none."], "structure": {"cell": {"a": 18.14, "b": 6.646, "c": 10.312, "beta": 117.21}, "sites": [["Ba", "8f", 0.1633, 0.1138, 0.1307], ["Cu", "4e", 0, 0.1485, 0.25], ["Cu", "8f", 0.0352, 0.3591, 0.6401], ["Cu", "8f", 0.1744, 0.3824, 0.4912], ["F", "8f", 0.0307, 0.0735, 0.6403], ["F", "8f", 0.0354, 0.3517, 0.1291], ["F", "8f", 0.0771, 0.3735, 0.8859], ["F", "8f", 0.11, 0.1466, 0.3953], ["F", "8f", 0.1417, 0.3397, 0.6438], ["F", "8f", 0.2233, 0.3614, 0.3638], ["F", "8f", 0.25, 0.4191, 0.1049]], "relaxed_in": "r²SCAN+U (U = 3 eV on Cu)", "starting_structure": "a measured one from the Crystallography Open Database"}, "ground_state": {"method": "r²SCAN+U", "program": "dft", "energy_above_hull_meV_per_atom": 0, "magnetic_order": "antiferromagnetic"}, "notes_on_the_results": {"notes": ["The anisotropy is not settled, since second variation couldn't be solved, and self-consistent runs alone aren't made for an order of so low a symmetry. The finest k-mesh has 30 points, with a smearing of 0.05 eV."]}, "run_times": {"this_calculation": ["r²SCAN single point with force-theorem magnetic anisotropy, stopped by an error (42 atoms, 30 k-points, spin-polarised): 3.9 min on 16 vCPUs (AMD EPYC).", "r²SCAN single point (42 atoms, 30 k-points, spin-polarised): 1.7 min on 16 vCPUs (AMD EPYC).", "pymatgen, Ewald sums of magnetic dipoles: 1 s on 4 vCPUs (AMD EPYC).", "Together these used 89 vCPU-minutes."]}}